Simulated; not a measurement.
{"formula": "WCoNiRu", "space_group": "Pmmm", "property": "optical response and colour of a metal", "method": {"name": "r²SCAN", "program": "dft", "known_error": "In our tests on 21 metals, its reflectance near 633 nm missed the measured one by 4 percentage points in the median, but by 19 to 28 in copper, TiN and AuAl₂, and in an earlier test by 38 in VN."}, "notes": ["The spectrum is that of independent particles, without local fields or spin–orbit coupling. The free electrons' damping isn't calculated, but taken as 0.1 eV. The transitions between bands are smeared by 0.1 eV, and their lifetimes, which would smooth peaks and dips, are left out.", "A reflectance is a flat surface's at normal incidence, and the colour is that of its mirror reflection in daylight. They and ε are means over polarisations. The film is free-standing and has that mean ε, and the sunlight is AM1.5G. The sphere is far smaller than the wavelength, and a value for a range is a mean over photon energy. The dip is the lowest clear local minimum from 390 to 750 nm, and its place is only rough.", "These are the figures of the magnetic order that is given, and can change much with that order. The plasma energy and colour can be far off if the moments are false.", "The lowest plasmon is taken as the first energy at which ε₁ rises through zero with an ε₂ under 2, or under 5 if that zero is sharp. The strongest peak of energy loss can lie far higher. Over 8 eV ε₁ often grazes zero, so the plasmon can be many eV wide, and another zero could have counted. Its energy hasn't been tested against measurement.", "The remaining notes are on the crystal's structure and ground state.", "r²SCAN puts the magnetic metals Cr, Fe and Co too low in energy beside many of their compounds, so one that has been made can seem unstable, most of all where that element is among its competing phases.", "r²SCAN can give a metal moments that are too large, or that the real one lacks, and can choose the wrong order."], "structure": {"cell": {"a": 3.649, "b": 3.682, "c": 3.733}, "sites": [["W", "1a", 0, 0, 0], ["Co", "1d", 0.5, 0, 0.5], ["Ni", "1g", 0, 0.5, 0.5], ["Ru", "1f", 0.5, 0.5, 0]], "relaxed_in": "r²SCAN", "starting_structure": "a calculated one from the Alexandria database"}, "values": {"unscreened_plasma_energy_of_free_electrons_eV": 3.99, "least_unscreened_plasma_energy_over_polarisations_eV": 3.64, "polarisation_of_plasmon_and_onset": "along a", "lowest_plasmon_eV": 16.91, "interband_onset_eV": null, "reflectance_percent": {"450 nm": 64, "550 nm": 64, "633 nm": 66, "650 nm": 66}, "permittivity_at_633_nm": {"ε1": -3.3, "ε2": 42}, "dip_in_reflectance": {"wavelength_nm": 420, "reflectance_percent": 63}, "interband_ε2": {"0.5 eV": 71, "0.75 eV": 71, "1 eV": 60, "1.25 eV": 58, "1.5 eV": 59, "2 eV": 41, "3 eV": 28, "5 eV": 9.3}, "plasmonic_quality_−ε1/ε2_at_633_nm": 0.08, "colour_CIELAB": {"L*": 84, "a*": 1, "b*": 0, "C*": 1}, "sunlight_absorbed_by_an_opaque_piece_percent": 33, "daylight_through_a_10_nm_film_percent": 10, "width_of_hyperbolic_range_eV": 0.0, "absorption_of_a_small_sphere_in_water_um2_per_um3": {"400 to 700 nm": 7.7, "700 to 1350 nm": 2.4}, "mean_interband_ε2_from_800_to_2500_nm": 63}, "ground_state": {"method": "r²SCAN", "program": "dft", "energy_above_hull_meV_per_atom": 61, "magnetic_order": "antiferromagnetic"}, "notes_on_the_results": {"notes": ["The free electrons' plasma energy is 3.99 eV (4.5 along a, 3.6 along b and 3.8 along c). The plasmon is given for light polarised along a, where the crystal conducts best. That polarisation's ε₁ first rises through zero at 0.55 eV, but with an ε₂ of 69 that is too damped to count as a plasmon. The lowest zero that is sharp, or has little loss, is the plasmon at 16.91 eV.", "For light polarised along a, the ε₂ of the transitions between bands is already over 1 at 0.3 eV, the lowest energy that is looked at, so no onset is given. A clear window, in which it stays under 1 just above the plasmon, is looked for only where the plasmon lies under 5 eV.", "At 633 nm, depending on the polarisation, it reflects 68% along a, 67% along b and 63% along c, a contrast of 5 points.", "The absorption of a small sphere of it in water has no strong, clear peak between 0.5 and 5 eV, but rises to 40 μm² per μm³ by 5 eV. The sphere's plasmon needs ε₁ near −3.5 and a small ε₂.", "From 2.04 eV to 2.44 eV, ε₁ is negative for one polarisation and positive for another, and that is the widest of several such stretches. But to count as hyperbolic it has to be larger in size than ε₂ in both, and no such range is 0.05 eV wide. Within that stretch it comes nearest at 2.28 eV, where ε is −5.8 + 40i along a, −4.2 + 37i along b and 3.0 + 33i along c."]}, "run_times": {"this_property": ["r²SCAN single point with independent-particle optics (8 atoms, 2,352 k-points, 1,176-point k-mesh for the optics, 140 bands, k·p interpolation between the k-points, spin-polarised): 2.9 min on 16 vCPUs (Intel Xeon)."]}}